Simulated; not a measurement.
{"series": "A film of wurtzite Al₀.₆₇Sc₀.₃₃N (0001), 8 cation planes thick, between Mo(110) electrodes", "what_changes": "the film's strain in its plane", "about": "These values are gathered from the members' own records, and the series may have further members that aren't given here. A pair of members is compared in the methods that have both. The methods disagree on it if two put it in opposite orders, each by more than any stated margin, and it's otherwise too close to tell if one is within that margin. Signs are counted likewise. A percentage is null where the mean size is within the margin. Agreement between methods doesn't show that they're right.", "quantities": [{"quantity": "the electron barrier at the top electrode, with the polarisation pointing towards it, with HSE06's band edges, in eV", "methods_and_checks": ["Each is a shorted, periodic stack at 0 K, relaxed in r²SCAN+rVV10 in VASP from one domain, with interfaces that the learned potential PET-MAD proposed. The other methods are single points on that structure. The electrodes are strained onto the film, by amounts and in cells that can differ between members. An alloy is one ordered arrangement. A stack with an electrode of pure Fe, Co or Ni has collinear spin, and any other has no spin, even if it's magnetic. A barrier is the distance from the Fermi level to the film's band edge, extrapolated to its outermost cations along the straight line of the electrostatic potential at its middle's atoms, whose slope is the field. In a polar (001) fluorite that line is fitted with a tail from each face, which falls to 31% a plane, so its field is the one that the middle would have without the faces' distortions. The values with HSE06's edges are r²SCAN+rVV10's, moved by HSE06's shift of the edge in the film's bulk, so for one bulk their changes are r²SCAN+rVV10's own. These ideal interfaces miss our marks against measured ones, which are rough, oxidised and full of defects. Our 52 barriers with HSE06's edges are a mean of 0.6 eV (28%) off, counting three that we couldn't calculate as wholly wrong, and their changes between electrodes 0.47 eV (94%), with 71% of signs right. In GaN the Fermi level always came out too near the valence band, by up to 1.2 eV. In our own tests, HSE06 in the whole stack differed from its edges alone by a mean of 0.15 eV, and by up to 0.7 (25%). An electrode twice as thick moved two stacks' barriers by up to 0.07 eV (3%), and Quantum ESPRESSO matched VASP's PBEsol barriers to a mean of 0.01 eV (under 1%). Faces of nearly the same energy can have very different barriers, and the search can miss a lower one. Between HfO₂, Hf₀.₅Zr₀.₅O₂ and ZrO₂ on one electrode, beyond the usual shift between those films, 30% of the barriers differed by over 0.25 eV (14% of their mean), and the worst by 2.5 eV, which can reverse the change on switching. So such a difference may come from the face that was found, and not from the film or electrode."], "members": [{"member": "at −2% strain", "HSE06's edges on r²SCAN+rVV10's line-up": 2.08}, {"member": "at −1% strain", "note": "The film is reconstructed at the face that the polarisation points towards, which can move a barrier by several tenths of an eV.", "HSE06's edges on r²SCAN+rVV10's line-up": 1.25}, {"member": "at the polar bulk's lattice", "HSE06's edges on r²SCAN+rVV10's line-up": 1.77}, {"member": "at +1% strain", "HSE06's edges on r²SCAN+rVV10's line-up": 1.58}, {"member": "at +2% strain", "HSE06's edges on r²SCAN+rVV10's line-up": 1.35}]}, {"quantity": "the electron barrier at the top electrode, with the polarisation pointing towards it, in eV", "methods_and_checks": ["Each is a shorted, periodic stack at 0 K, relaxed in r²SCAN+rVV10 in VASP from one domain, with interfaces that the learned potential PET-MAD proposed. The other methods are single points on that structure. The electrodes are strained onto the film, by amounts and in cells that can differ between members. An alloy is one ordered arrangement. A stack with an electrode of pure Fe, Co or Ni has collinear spin, and any other has no spin, even if it's magnetic. A barrier is the distance from the Fermi level to the film's band edge, extrapolated to its outermost cations along the straight line of the electrostatic potential at its middle's atoms, whose slope is the field. In a polar (001) fluorite that line is fitted with a tail from each face, which falls to 31% a plane, so its field is the one that the middle would have without the faces' distortions. These ideal interfaces miss our marks against measured ones, which are rough, oxidised and full of defects. Our 52 barriers with HSE06's edges are a mean of 0.6 eV (28%) off, counting three that we couldn't calculate as wholly wrong, and their changes between electrodes 0.47 eV (94%), with 71% of signs right. In GaN the Fermi level always came out too near the valence band, by up to 1.2 eV. In our own tests, HSE06 in the whole stack differed from its edges alone by a mean of 0.15 eV, and by up to 0.7 (25%). An electrode twice as thick moved two stacks' barriers by up to 0.07 eV (3%), and Quantum ESPRESSO matched VASP's PBEsol barriers to a mean of 0.01 eV (under 1%). Faces of nearly the same energy can have very different barriers, and the search can miss a lower one. Between HfO₂, Hf₀.₅Zr₀.₅O₂ and ZrO₂ on one electrode, beyond the usual shift between those films, 30% of the barriers differed by over 0.25 eV (14% of their mean), and the worst by 2.5 eV, which can reverse the change on switching. So such a difference may come from the face that was found, and not from the film or electrode."], "members": [{"member": "at −2% strain", "r²SCAN+rVV10": 1.76, "PBEsol": 1.48, "LDA": 1.42, "RPBE": 1.59, "TASK": 2.14}, {"member": "at −1% strain", "note": "The film is reconstructed at the face that the polarisation points towards, which can move a barrier by several tenths of an eV.", "r²SCAN+rVV10": 0.92, "PBEsol": 0.7, "LDA": 0.65, "RPBE": 0.8, "TASK": 1.22}, {"member": "at the polar bulk's lattice", "r²SCAN+rVV10": 1.43, "PBEsol": 1.17, "LDA": 1.11, "RPBE": 1.27, "TASK": 1.78}, {"member": "at +1% strain", "r²SCAN+rVV10": 1.25, "PBEsol": 1.0, "LDA": 0.95, "RPBE": 1.1, "TASK": 1.59}, {"member": "at +2% strain", "r²SCAN+rVV10": 1.02, "PBEsol": 0.78, "LDA": 0.73, "RPBE": 0.88, "TASK": 1.36}], "agreement": {"margin": 0.05, "all methods": {"on_each_member's_sign": {"agree": 5, "disagree": 0}, "on_each_pair's_order": {"agree": 10, "disagree": 0}}, "PBEsol against r²SCAN+rVV10": {"on_each_member's_sign": {"agree": 5, "disagree": 0}, "on_each_pair's_order": {"agree": 10, "disagree": 0}, "mean_difference": -0.25, "mean_absolute_difference_as_percent_of_the_mean_size": 19.6, "mean_absolute_difference_in_changes_between_members_as_percent_of_their_mean_size": 6.7}, "LDA against r²SCAN+rVV10": {"on_each_member's_sign": {"agree": 5, "disagree": 0}, "on_each_pair's_order": {"agree": 10, "disagree": 0}, "mean_difference": -0.304, "mean_absolute_difference_as_percent_of_the_mean_size": 23.8, "mean_absolute_difference_in_changes_between_members_as_percent_of_their_mean_size": 8.1}, "RPBE against r²SCAN+rVV10": {"on_each_member's_sign": {"agree": 5, "disagree": 0}, "on_each_pair's_order": {"agree": 10, "disagree": 0}, "mean_difference": -0.148, "mean_absolute_difference_as_percent_of_the_mean_size": 11.6, "mean_absolute_difference_in_changes_between_members_as_percent_of_their_mean_size": 5.7}, "TASK against r²SCAN+rVV10": {"on_each_member's_sign": {"agree": 5, "disagree": 0}, "on_each_pair's_order": {"agree": 10, "disagree": 0}, "mean_difference": 0.342, "mean_absolute_difference_as_percent_of_the_mean_size": 26.8, "mean_absolute_difference_in_changes_between_members_as_percent_of_their_mean_size": 8.1}}}, {"quantity": "the electron barrier at the top electrode, with the polarisation pointing away from it, with HSE06's band edges, in eV", "methods_and_checks": ["Each is a shorted, periodic stack at 0 K, relaxed in r²SCAN+rVV10 in VASP from one domain, with interfaces that the learned potential PET-MAD proposed. The other methods are single points on that structure. The electrodes are strained onto the film, by amounts and in cells that can differ between members. An alloy is one ordered arrangement. A stack with an electrode of pure Fe, Co or Ni has collinear spin, and any other has no spin, even if it's magnetic. A barrier is the distance from the Fermi level to the film's band edge, extrapolated to its outermost cations along the straight line of the electrostatic potential at its middle's atoms, whose slope is the field. In a polar (001) fluorite that line is fitted with a tail from each face, which falls to 31% a plane, so its field is the one that the middle would have without the faces' distortions. The values with HSE06's edges are r²SCAN+rVV10's, moved by HSE06's shift of the edge in the film's bulk, so for one bulk their changes are r²SCAN+rVV10's own. These ideal interfaces miss our marks against measured ones, which are rough, oxidised and full of defects. Our 52 barriers with HSE06's edges are a mean of 0.6 eV (28%) off, counting three that we couldn't calculate as wholly wrong, and their changes between electrodes 0.47 eV (94%), with 71% of signs right. In GaN the Fermi level always came out too near the valence band, by up to 1.2 eV. In our own tests, HSE06 in the whole stack differed from its edges alone by a mean of 0.15 eV, and by up to 0.7 (25%). An electrode twice as thick moved two stacks' barriers by up to 0.07 eV (3%), and Quantum ESPRESSO matched VASP's PBEsol barriers to a mean of 0.01 eV (under 1%). Faces of nearly the same energy can have very different barriers, and the search can miss a lower one. Between HfO₂, Hf₀.₅Zr₀.₅O₂ and ZrO₂ on one electrode, beyond the usual shift between those films, 30% of the barriers differed by over 0.25 eV (14% of their mean), and the worst by 2.5 eV, which can reverse the change on switching. So such a difference may come from the face that was found, and not from the film or electrode."], "members": [{"member": "at −2% strain", "HSE06's edges on r²SCAN+rVV10's line-up": 1.43}, {"member": "at −1% strain", "note": "The film is reconstructed at the face that the polarisation points towards, which can move a barrier by several tenths of an eV.", "HSE06's edges on r²SCAN+rVV10's line-up": 1.36}, {"member": "at the polar bulk's lattice", "HSE06's edges on r²SCAN+rVV10's line-up": 1.4}, {"member": "at +1% strain", "HSE06's edges on r²SCAN+rVV10's line-up": 1.26}, {"member": "at +2% strain", "HSE06's edges on r²SCAN+rVV10's line-up": 1.1}]}, {"quantity": "the electron barrier at the top electrode, with the polarisation pointing away from it, in eV", "methods_and_checks": ["Each is a shorted, periodic stack at 0 K, relaxed in r²SCAN+rVV10 in VASP from one domain, with interfaces that the learned potential PET-MAD proposed. The other methods are single points on that structure. The electrodes are strained onto the film, by amounts and in cells that can differ between members. An alloy is one ordered arrangement. A stack with an electrode of pure Fe, Co or Ni has collinear spin, and any other has no spin, even if it's magnetic. A barrier is the distance from the Fermi level to the film's band edge, extrapolated to its outermost cations along the straight line of the electrostatic potential at its middle's atoms, whose slope is the field. In a polar (001) fluorite that line is fitted with a tail from each face, which falls to 31% a plane, so its field is the one that the middle would have without the faces' distortions. These ideal interfaces miss our marks against measured ones, which are rough, oxidised and full of defects. Our 52 barriers with HSE06's edges are a mean of 0.6 eV (28%) off, counting three that we couldn't calculate as wholly wrong, and their changes between electrodes 0.47 eV (94%), with 71% of signs right. In GaN the Fermi level always came out too near the valence band, by up to 1.2 eV. In our own tests, HSE06 in the whole stack differed from its edges alone by a mean of 0.15 eV, and by up to 0.7 (25%). An electrode twice as thick moved two stacks' barriers by up to 0.07 eV (3%), and Quantum ESPRESSO matched VASP's PBEsol barriers to a mean of 0.01 eV (under 1%). Faces of nearly the same energy can have very different barriers, and the search can miss a lower one. Between HfO₂, Hf₀.₅Zr₀.₅O₂ and ZrO₂ on one electrode, beyond the usual shift between those films, 30% of the barriers differed by over 0.25 eV (14% of their mean), and the worst by 2.5 eV, which can reverse the change on switching. So such a difference may come from the face that was found, and not from the film or electrode."], "members": [{"member": "at −2% strain", "r²SCAN+rVV10": 1.11, "PBEsol": 0.88, "LDA": 0.85, "RPBE": 0.98, "TASK": 1.45}, {"member": "at −1% strain", "note": "The film is reconstructed at the face that the polarisation points towards, which can move a barrier by several tenths of an eV.", "r²SCAN+rVV10": 1.02, "PBEsol": 0.79, "LDA": 0.76, "RPBE": 0.88, "TASK": 1.35}, {"member": "at the polar bulk's lattice", "r²SCAN+rVV10": 1.06, "PBEsol": 0.82, "LDA": 0.79, "RPBE": 0.92, "TASK": 1.39}, {"member": "at +1% strain", "r²SCAN+rVV10": 0.93, "PBEsol": 0.71, "LDA": 0.68, "RPBE": 0.8, "TASK": 1.25}, {"member": "at +2% strain", "r²SCAN+rVV10": 0.77, "PBEsol": 0.56, "LDA": 0.53, "RPBE": 0.65, "TASK": 1.08}], "agreement": {"margin": 0.05, "all methods": {"on_each_member's_sign": {"agree": 5, "disagree": 0}, "on_each_pair's_order": {"agree": 8, "disagree": 0, "too_close_to_tell": 2}}, "PBEsol against r²SCAN+rVV10": {"on_each_member's_sign": {"agree": 5, "disagree": 0}, "on_each_pair's_order": {"agree": 8, "disagree": 0, "too_close_to_tell": 2}, "mean_difference": -0.226, "mean_absolute_difference_as_percent_of_the_mean_size": 23.1, "mean_absolute_difference_in_changes_between_members_as_percent_of_their_mean_size": 8.6}, "LDA against r²SCAN+rVV10": {"on_each_member's_sign": {"agree": 5, "disagree": 0}, "on_each_pair's_order": {"agree": 8, "disagree": 0, "too_close_to_tell": 2}, "mean_difference": -0.256, "mean_absolute_difference_as_percent_of_the_mean_size": 26.2, "mean_absolute_difference_in_changes_between_members_as_percent_of_their_mean_size": 8.6}, "RPBE against r²SCAN+rVV10": {"on_each_member's_sign": {"agree": 5, "disagree": 0}, "on_each_pair's_order": {"agree": 8, "disagree": 0, "too_close_to_tell": 2}, "mean_difference": -0.132, "mean_absolute_difference_as_percent_of_the_mean_size": 13.5, "mean_absolute_difference_in_changes_between_members_as_percent_of_their_mean_size": 6.2}, "TASK against r²SCAN+rVV10": {"on_each_member's_sign": {"agree": 5, "disagree": 0}, "on_each_pair's_order": {"agree": 8, "disagree": 0, "too_close_to_tell": 2}, "mean_difference": 0.326, "mean_absolute_difference_as_percent_of_the_mean_size": 33.3, "mean_absolute_difference_in_changes_between_members_as_percent_of_their_mean_size": 8.6}}}, {"quantity": "the upward polarisation in the film's middle, as a share of the bulk's at the same strain, after relaxing from the upward state", "methods_and_checks": ["Each is a shorted, periodic stack at 0 K, relaxed in r²SCAN+rVV10 in VASP from one domain, with interfaces that the learned potential PET-MAD proposed. The other methods are single points on that structure. The electrodes are strained onto the film, by amounts and in cells that can differ between members. An alloy is one ordered arrangement. A stack with an electrode of pure Fe, Co or Ni has collinear spin, and any other has no spin, even if it's magnetic. The barriers' changes on switching also miss our mark. Eight are a mean of 0.7 eV (130%) from measured ones, which is worse than guessing no change. SrRuO₃'s screening length on BaTiO₃ is 2.1 and 3.4 times two measured ones. An electrode twice as thick moved two stacks' changes by 0.05 eV (14 and 10%). Faces of nearly the same energy can have very different barriers, and the search can miss a lower one. Between HfO₂, Hf₀.₅Zr₀.₅O₂ and ZrO₂ on one electrode, beyond the usual shift between those films, 30% of the barriers differed by over 0.25 eV (14% of their mean), and the worst by 2.5 eV, which can reverse the change on switching. So such a difference may come from the face that was found, and not from the film or electrode."], "members": [{"member": "at −2% strain", "r²SCAN+rVV10": 1.02}, {"member": "at −1% strain", "note": "The film is reconstructed at the face that the polarisation points towards, which can move a barrier by several tenths of an eV.", "r²SCAN+rVV10": 0.99}, {"member": "at the polar bulk's lattice", "r²SCAN+rVV10": 1.03}, {"member": "at +1% strain", "r²SCAN+rVV10": 1.03}, {"member": "at +2% strain", "r²SCAN+rVV10": 1.03}]}, {"quantity": "the top electrode's electron barrier with the polarisation pointing away from it, less that with it pointing towards it, in eV", "methods_and_checks": ["Each is a shorted, periodic stack at 0 K, relaxed in r²SCAN+rVV10 in VASP from one domain, with interfaces that the learned potential PET-MAD proposed. The other methods are single points on that structure. The electrodes are strained onto the film, by amounts and in cells that can differ between members. An alloy is one ordered arrangement. A stack with an electrode of pure Fe, Co or Ni has collinear spin, and any other has no spin, even if it's magnetic. A barrier is the distance from the Fermi level to the film's band edge, extrapolated to its outermost cations along the straight line of the electrostatic potential at its middle's atoms, whose slope is the field. In a polar (001) fluorite that line is fitted with a tail from each face, which falls to 31% a plane, so its field is the one that the middle would have without the faces' distortions. A cubic electrode on a perovskite starts from one registry in both polarities, and otherwise each polarity has its own lowest interfaces. A change in their bonding can outweigh the imperfect screening, and reverse the sign. The barriers' changes on switching also miss our mark. Eight are a mean of 0.7 eV (130%) from measured ones, which is worse than guessing no change. SrRuO₃'s screening length on BaTiO₃ is 2.1 and 3.4 times two measured ones. An electrode twice as thick moved two stacks' changes by 0.05 eV (14 and 10%). Faces of nearly the same energy can have very different barriers, and the search can miss a lower one. Between HfO₂, Hf₀.₅Zr₀.₅O₂ and ZrO₂ on one electrode, beyond the usual shift between those films, 30% of the barriers differed by over 0.25 eV (14% of their mean), and the worst by 2.5 eV, which can reverse the change on switching. So such a difference may come from the face that was found, and not from the film or electrode."], "members": [{"member": "at −2% strain", "r²SCAN+rVV10": -0.65, "PBEsol": -0.6, "LDA": -0.58, "RPBE": -0.61, "TASK": -0.69}, {"member": "at −1% strain", "note": "The film is reconstructed at the face that the polarisation points towards, which can move a barrier by several tenths of an eV.", "r²SCAN+rVV10": 0.1, "PBEsol": 0.09, "LDA": 0.1, "RPBE": 0.08, "TASK": 0.13}, {"member": "at the polar bulk's lattice", "r²SCAN+rVV10": -0.37, "PBEsol": -0.34, "LDA": -0.32, "RPBE": -0.35, "TASK": -0.4}, {"member": "at +1% strain", "r²SCAN+rVV10": -0.31, "PBEsol": -0.29, "LDA": -0.27, "RPBE": -0.3, "TASK": -0.34}, {"member": "at +2% strain", "r²SCAN+rVV10": -0.25, "PBEsol": -0.22, "LDA": -0.2, "RPBE": -0.23, "TASK": -0.28}], "agreement": {"margin": 0.05, "all methods": {"on_each_member's_sign": {"agree": 5, "disagree": 0}, "on_each_pair's_order": {"agree": 9, "disagree": 0, "too_close_to_tell": 1}}, "PBEsol against r²SCAN+rVV10": {"on_each_member's_sign": {"agree": 5, "disagree": 0}, "on_each_pair's_order": {"agree": 9, "disagree": 0, "too_close_to_tell": 1}, "mean_difference": 0.024, "mean_absolute_difference_as_percent_of_the_mean_size": 8.3, "mean_absolute_difference_in_changes_between_members_as_percent_of_their_mean_size": 8.0}, "LDA against r²SCAN+rVV10": {"on_each_member's_sign": {"agree": 5, "disagree": 0}, "on_each_pair's_order": {"agree": 9, "disagree": 0, "too_close_to_tell": 1}, "mean_difference": 0.042, "mean_absolute_difference_as_percent_of_the_mean_size": 12.5, "mean_absolute_difference_in_changes_between_members_as_percent_of_their_mean_size": 9.3}, "RPBE against r²SCAN+rVV10": {"on_each_member's_sign": {"agree": 5, "disagree": 0}, "on_each_pair's_order": {"agree": 9, "disagree": 0, "too_close_to_tell": 1}, "mean_difference": 0.014, "mean_absolute_difference_as_percent_of_the_mean_size": 6.5, "mean_absolute_difference_in_changes_between_members_as_percent_of_their_mean_size": 8.0}, "TASK against r²SCAN+rVV10": {"on_each_member's_sign": {"agree": 5, "disagree": 0}, "on_each_pair's_order": {"agree": 10, "disagree": 0}, "mean_difference": -0.02, "mean_absolute_difference_as_percent_of_the_mean_size": 9.5, "mean_absolute_difference_in_changes_between_members_as_percent_of_their_mean_size": 8.6}}}, {"quantity": "the top electrode's effective screening length, in Å", "methods_and_checks": ["Each is a shorted, periodic stack at 0 K, relaxed in r²SCAN+rVV10 in VASP from one domain, with interfaces that the learned potential PET-MAD proposed. The other methods are single points on that structure. The electrodes are strained onto the film, by amounts and in cells that can differ between members. An alloy is one ordered arrangement. A stack with an electrode of pure Fe, Co or Ni has collinear spin, and any other has no spin, even if it's magnetic. A barrier is the distance from the Fermi level to the film's band edge, extrapolated to its outermost cations along the straight line of the electrostatic potential at its middle's atoms, whose slope is the field. In a polar (001) fluorite that line is fitted with a tail from each face, which falls to 31% a plane, so its field is the one that the middle would have without the faces' distortions. The effective screening length is ε₀ times the barrier's change on switching, over the displacement field's. A cubic electrode on a perovskite starts from one registry in both polarities, and otherwise each polarity has its own lowest interfaces. A change in their bonding can outweigh the imperfect screening, and reverse the sign. The barriers' changes on switching also miss our mark. Eight are a mean of 0.7 eV (130%) from measured ones, which is worse than guessing no change. SrRuO₃'s screening length on BaTiO₃ is 2.1 and 3.4 times two measured ones. An electrode twice as thick moved two stacks' changes by 0.05 eV (14 and 10%). Faces of nearly the same energy can have very different barriers, and the search can miss a lower one. Between HfO₂, Hf₀.₅Zr₀.₅O₂ and ZrO₂ on one electrode, beyond the usual shift between those films, 30% of the barriers differed by over 0.25 eV (14% of their mean), and the worst by 2.5 eV, which can reverse the change on switching. So such a difference may come from the face that was found, and not from the film or electrode."], "members": [{"member": "at −2% strain", "r²SCAN+rVV10": -0.023}, {"member": "at −1% strain", "note": "The film is reconstructed at the face that the polarisation points towards, which can move a barrier by several tenths of an eV.", "r²SCAN+rVV10": 0.004}, {"member": "at the polar bulk's lattice", "r²SCAN+rVV10": -0.015}, {"member": "at +1% strain", "r²SCAN+rVV10": -0.014}, {"member": "at +2% strain", "r²SCAN+rVV10": -0.011}]}, {"quantity": "the field along the polarisation, in MV/cm", "methods_and_checks": ["Each is a shorted, periodic stack at 0 K, relaxed in r²SCAN+rVV10 in VASP from one domain, with interfaces that the learned potential PET-MAD proposed. The other methods are single points on that structure. The electrodes are strained onto the film, by amounts and in cells that can differ between members. An alloy is one ordered arrangement. A stack with an electrode of pure Fe, Co or Ni has collinear spin, and any other has no spin, even if it's magnetic. A barrier is the distance from the Fermi level to the film's band edge, extrapolated to its outermost cations along the straight line of the electrostatic potential at its middle's atoms, whose slope is the field. In a polar (001) fluorite that line is fitted with a tail from each face, which falls to 31% a plane, so its field is the one that the middle would have without the faces' distortions. A cubic electrode on a perovskite starts from one registry in both polarities, and otherwise each polarity has its own lowest interfaces. A change in their bonding can outweigh the imperfect screening, and reverse the sign. The barriers' changes on switching also miss our mark. Eight are a mean of 0.7 eV (130%) from measured ones, which is worse than guessing no change. SrRuO₃'s screening length on BaTiO₃ is 2.1 and 3.4 times two measured ones. An electrode twice as thick moved two stacks' changes by 0.05 eV (14 and 10%). Faces of nearly the same energy can have very different barriers, and the search can miss a lower one. Between HfO₂, Hf₀.₅Zr₀.₅O₂ and ZrO₂ on one electrode, beyond the usual shift between those films, 30% of the barriers differed by over 0.25 eV (14% of their mean), and the worst by 2.5 eV, which can reverse the change on switching. So such a difference may come from the face that was found, and not from the film or electrode."], "members": [{"member": "at −2% strain", "r²SCAN+rVV10": 3.65, "PBEsol": 3.35, "LDA": 3.23, "RPBE": 3.44, "TASK": 3.89}, {"member": "at −1% strain", "note": "The film is reconstructed at the face that the polarisation points towards, which can move a barrier by several tenths of an eV.", "r²SCAN+rVV10": -0.58, "PBEsol": -0.48, "LDA": -0.59, "RPBE": -0.45, "TASK": -0.74}, {"member": "at the polar bulk's lattice", "r²SCAN+rVV10": 2.11, "PBEsol": 1.97, "LDA": 1.85, "RPBE": 2.02, "TASK": 2.27}, {"member": "at +1% strain", "r²SCAN+rVV10": 1.82, "PBEsol": 1.7, "LDA": 1.59, "RPBE": 1.75, "TASK": 1.99}, {"member": "at +2% strain", "r²SCAN+rVV10": 1.44, "PBEsol": 1.32, "LDA": 1.21, "RPBE": 1.37, "TASK": 1.64}], "agreement": {"margin": 0.3, "all methods": {"on_each_member's_sign": {"agree": 5, "disagree": 0}, "on_each_pair's_order": {"agree": 9, "disagree": 0, "too_close_to_tell": 1}}, "PBEsol against r²SCAN+rVV10": {"on_each_member's_sign": {"agree": 5, "disagree": 0}, "on_each_pair's_order": {"agree": 9, "disagree": 0, "too_close_to_tell": 1}, "mean_difference": -0.116, "mean_absolute_difference_as_percent_of_the_mean_size": 8.1, "mean_absolute_difference_in_changes_between_members_as_percent_of_their_mean_size": 9.0}, "LDA against r²SCAN+rVV10": {"on_each_member's_sign": {"agree": 5, "disagree": 0}, "on_each_pair's_order": {"agree": 9, "disagree": 0, "too_close_to_tell": 1}, "mean_difference": -0.23, "mean_absolute_difference_as_percent_of_the_mean_size": 12.0, "mean_absolute_difference_in_changes_between_members_as_percent_of_their_mean_size": 9.3}, "RPBE against r²SCAN+rVV10": {"on_each_member's_sign": {"agree": 5, "disagree": 0}, "on_each_pair's_order": {"agree": 9, "disagree": 0, "too_close_to_tell": 1}, "mean_difference": -0.062, "mean_absolute_difference_as_percent_of_the_mean_size": 5.9, "mean_absolute_difference_in_changes_between_members_as_percent_of_their_mean_size": 7.7}, "TASK against r²SCAN+rVV10": {"on_each_member's_sign": {"agree": 5, "disagree": 0}, "on_each_pair's_order": {"agree": 9, "disagree": 0, "too_close_to_tell": 1}, "mean_difference": 0.122, "mean_absolute_difference_as_percent_of_the_mean_size": 9.7, "mean_absolute_difference_in_changes_between_members_as_percent_of_their_mean_size": 9.2}}}]}